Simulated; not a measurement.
{"formula": "P2O5", "space_group": "Fdd2", "property": "surface energy and band edges", "of": {"face": "(1 1 1)", "terminations": ["O, with O at 0.59 Å beneath it as cut", "O, with PO at 1.58 Å beneath it as cut"]}, "method": {"name": "r²SCAN on a slab", "program": "dft"}, "notes": ["The cut isn't flat, but goes round some atoms.", "The cut breaks 2.4 P–O (1.59 Å) bonds per nm², for the two new faces together.", "The slab's two sides differ, so its energy and stress are their means, and any pair of numbers is in the order of the terminations.", "The slab is bare and stoichiometric. A learned potential (PET-OMat) chose its cut.", "The remaining notes are on the crystal's structure and ground state.", "A real form can lie above another if it is made at high pressure or temperature. DFT can also misrank two forms, as r²SCAN puts rutile above anatase, and hcp Co above bcc.", "The gap in r²SCAN is typically 20 to 30% too narrow, by our tests."], "caution": "Some of these results are doubtful; see the notes after them.", "structure": {"cell": {"a": 8.137, "b": 16.367, "c": 5.32}, "sites": [["P", "16b", 0.0802, 0.0753, 0], ["O", "8a", 0, 0, 0.1431], ["O", "16b", 0.0709, 0.3637, 0.4746], ["O", "16b", 0.0842, 0.3062, 0.0188]], "relaxed_in": "r²SCAN", "starting_structure": "a measured one from the Crystallography Open Database", "slab": {"atoms": 70, "thickness_A": 21.5, "surface_cell": {"a": 4.86, "b": 8.6, "gamma": 99.7}}}, "values": {"mean_surface_energy_J_per_m2": null, "ionisation_energy_eV": null, "electron_affinity_eV": null}, "ground_state": {"method": "r²SCAN", "program": "dft", "energy_above_hull_meV_per_atom": 7, "magnetic_order": "none"}, "notes_on_the_results": {"notes": ["As cut, the slab has an electric field inside, from a polar cut or from charge that passes between its sides, and it wasn't relaxed. Another termination of this face needn't have one. Such a field tilts a slab's levels, and makes its energy depend on its thickness. So its figures are unreliable, and none is given as a value.", "The remaining notes are on the crystal's structure and ground state.", "The crystal lies 7 meV per atom above another structure of this formula, a measured one (COD 2003536) in space group Pnma, whose strongest bonds, judged by their lengths, form layers."], "on_the_method": {"known_error": "None applies, since it gives no value."}}, "run_times": {"this_property": ["The learned potential PET-OMat, first guess at the structure, which DFT may not use (14 atoms): 12 s on 4 vCPUs (AMD EPYC).", "The learned potential PET-OMat, screening and relaxations of candidate slabs, 5 runs (at most 128 atoms): from 1.8 min (1 face) to 14 min (14 faces) on 16 vCPUs, summing to 24 min.", "r²SCAN single point, 18 runs: from 14 s (56 atoms, 6 k-points, cell with vacuum) to 7.3 min (112 atoms, 42 k-points, cell with vacuum) on 16 vCPUs, summing to 26 min.", "r²SCAN single point, 9 runs: from 10 s (14 atoms, 75 k-points) to 33 s (42 atoms, 6 k-points, cell with vacuum) on 4 vCPUs (AMD EPYC), summing to 3.1 min.", "r²SCAN relaxation in a fixed cell, 8 runs (cell with vacuum): from 25 s (28 atoms, 16 k-points, 10 steps) to 72 s (112 atoms, 4 k-points, 9 steps) on 16 vCPUs, summing to 6.7 min.", "r²SCAN single point with band energies, 4 runs (cell with vacuum): from 56 s (70 atoms, 12 k-points, bands at 18 k-points) to 2.2 min (112 atoms, 6 k-points, bands at 17 k-points) on 16 vCPUs (AMD EPYC), summing to 5.5 min.", "r²SCAN single point with band energies, 2 runs (14 atoms, bands at 1 k-point): 9 s (32 k-points) and 10 s (63 k-points) on 4 vCPUs (AMD EPYC).", "HSE06 single point with band energies (14 atoms, 32 k-points, bands at 1 k-point): 17 s on 16 vCPUs (AMD EPYC).", "HSE06 single point, 4 runs (cell with vacuum): from 93 s (28 atoms, 9 k-points) to 22 min (70 atoms, 4 k-points) on 16 vCPUs (AMD EPYC), summing to 41 min.", "Together these used 28 vCPU-hours.", "These runs were for 6 cuts of its faces together."]}}